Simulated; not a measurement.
{"formula": "(C8H14N2)Br2", "space_group": "P-1", "property": "band gap", "method": {"name": "HSE06, without phonons or spin–orbit coupling, but for the values that name the coupling", "program": "dft", "known_error": "In our tests on crystals of molecules or rare-gas atoms, HSE06's gap was 2 to 4.6 eV narrower than our G₀W₀'s and 3.8 narrower than one measured band gap, though 0.3 above one edge of absorption."}, "notes": ["HSE06's band edges were sought on its k-mesh, at points where the ground state's bands lie at or near their edges, and where its own levels pointed to a narrower gap. So a place that symmetry doesn't fix is usually taken from those bands, and is only rough.", "Coordinates of k are in the reciprocal axes of the conventional cell."], "values": {"band_gap_eV": 4.71, "gap_type": "indirect, but nearly direct", "valence_top_at": "near k = (0.02, −0.31, 0.2)", "conduction_bottom_at": "zone-boundary point k = (0, 0.5, 0)", "least_direct_gap_eV": 4.73, "least_direct_gap_at": "zone-boundary point k = (0, 0, 0.5)", "band_gap_with_spin_orbit_eV": 4.63}, "structure": {"cell": {"a": 4.304, "b": 5.945, "c": 10.347, "alpha": 101.61, "beta": 100.13, "gamma": 96.54}, "sites": [["C", "2i", 0.039, 0.2371, 0.0553], ["C", "2i", 0.1193, 0.9189, 0.8848], ["C", "2i", 0.1573, 0.1566, 0.9409], ["C", "2i", 0.2499, 0.8344, 0.7617], ["H", "2i", 0.0863, 0.0274, 0.3635], ["H", "2i", 0.0733, 0.4218, 0.1003], ["H", "2i", 0.1195, 0.791, 0.5518], ["H", "2i", 0.1688, 0.3175, 0.3798], ["H", "2i", 0.2824, 0.278, 0.8946], ["H", "2i", 0.3117, 0.6603, 0.7563], ["H", "2i", 0.4585, 0.9547, 0.7593], ["N", "2i", -0.0121, 0.1788, 0.3651], ["Br", "2i", 0.3658, 0.7027, 0.3707]], "relaxed_in": "r²SCAN+rVV10", "starting_structure": "a measured one from the Crystallography Open Database"}, "ground_state": {"method": "r²SCAN+rVV10", "program": "dft", "energy_above_hull_meV_per_atom": 109, "band_gap_eV": 3.89, "magnetic_order": "none"}, "notes_on_the_results": {"notes": ["At their nearest, the two edges' k-points lie 0.28 Å⁻¹ apart.", "The gap with spin–orbit coupling is HSE06's, less the 0.08 eV that the coupling takes from the gap in r²SCAN on this structure.", "The remaining notes are on the crystal's structure and ground state.", "Its volume ends 5% smaller than in the measured structure from which it began. The calculation leaves out thermal and zero-point expansion."]}, "run_times": {"this_property": ["HSE06 single point with band energies (26 atoms, 24 k-points, bands at 7 k-points): 17 s on 16 vCPUs (AMD EPYC).", "r²SCAN single point (26 atoms, 40 k-points): 9 s on 4 vCPUs (AMD EPYC).", "r²SCAN single point (26 atoms, 162 k-points): 8 s on 16 vCPUs (AMD EPYC).", "r²SCAN single point with band energies, 3 runs (26 atoms, 40 k-points): from 6 s (bands at 152 k-points) to 7 s (bands at 44 k-points) on 16 vCPUs (AMD EPYC), summing to 19 s.", "r²SCAN+SOC single point with band energies (26 atoms, 40 k-points, with a search for the band edges over many further k-points): 13 s on 16 vCPUs (AMD EPYC).", "Together these used 16 vCPU-minutes.", "Of these, the runs added for a study of the band edges with spin–orbit coupling (methods run: r²SCAN, r²SCAN+SOC) used 11 vCPU-minutes.", "A calculation may also rest on runs that weren't added for it."]}}